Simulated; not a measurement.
{"formula": "Li2GdIO6", "space_group": "R-3", "property": "electric field gradients and quadrupole couplings", "method": {"name": "r²SCAN", "program": "dft", "known_error": "In our tests on 74 crystals, none a known magnet or with a U, 83 quadrupole couplings lay typically 10% from the measured ones, but small ones can be far off, and in four salts with nearly degenerate d orbitals Fe's Mössbauer splittings were mostly 1.6 to 3 times too large."}, "notes": ["The gradients are for atoms at rest. Vzz is the tensor's principal value of largest size. A coupling is the size of eQVzz/h, for the isotope's tabulated quadrupole moment Q (Stone, IAEA, INDC(NDS)-0833, 2021).", "Spin–orbit coupling is left out, which can move the gradients at and beside Gd and I. In our tests it moved some heavy elements' by next to nothing, and Bi's in Bi₂Se₃ by over half.", "The gradient at Gd is less sure than the known error says: in our tests on three metals, Gd's was 0.4 to 1.6 times the measured one.", "The gradients are those of the magnetic state, whose order, uneven filling of the orbitals or slight distortion can give a site a gradient or an asymmetry that the structure's symmetry forbids. Where it makes a site's atoms differ, the largest is given. An NQR line leaves out the hyperfine field of that order, which would split it.", "The remaining notes are on the crystal's structure and ground state.", "The gap in r²SCAN is typically 20 to 30% too narrow, by our tests.", "r²SCAN can choose the wrong magnetic order, or give one to a crystal that really has none."], "caution": "The crystal's structure or ground state is in some doubt; see the notes after the results.", "structure": {"cell": {"a": 5.149, "c": 15.444}, "sites": [["Li", "6c", 0, 0, 0.1975], ["Gd", "3a", 0, 0, 0], ["I", "3b", 0, 0, 0.5], ["O", "18f", 0.0175, 0.3087, 0.569]], "relaxed_in": "r²SCAN", "starting_structure": "a guess, made by putting other elements into another crystal's structure, and relaxing or resizing it with learned potentials"}, "values": {"sites": {"Li": {"Vzz_1e21_V_per_m2": 0.17, "asymmetry": 0.0, "isotope": "7Li", "quadrupole_coupling_size_MHz": 0.165, "highest_NQR_line_MHz": 0.082}, "Gd": {"Vzz_1e21_V_per_m2": -18.8, "asymmetry": 0.0, "isotope": "155Gd", "quadrupole_coupling_size_MHz": 576, "highest_NQR_line_MHz": 288}, "I": {"Vzz_1e21_V_per_m2": -0.54, "asymmetry": 0.0, "Vzz_axis": "along c", "isotope": "127I", "quadrupole_coupling_size_MHz": 9.02, "highest_NQR_line_MHz": 2.71}, "O": {"Vzz_1e21_V_per_m2": 14.2, "asymmetry": 0.07, "isotope": "17O", "quadrupole_coupling_size_MHz": 8.79, "highest_NQR_line_MHz": 2.63}}}, "ground_state": {"method": "r²SCAN", "program": "dft", "energy_above_hull_meV_per_atom": 0, "magnetic_order": "ferromagnetic", "kind_of_order_is_decided_in_this_method": false}, "notes_on_the_results": {"notes": ["By Löwdin's projections, I's p orbital along the axis of Vzz holds 0.82 electrons, and the two across it 0.83 each on average. These counts move charge from anions to cations, so they compare only between sites with like neighbours, and to about 0.03 electron. In our tests an imbalance of under 0.2 electron followed the gradient poorly.", "The remaining notes are on the crystal's structure and ground state.", "The magnetic order is undecided, since the lowest states are too close to rank with confidence.", "The gap depends on the order: in r²SCAN and on the same k-points, another state, with opposed spins and no net moment, has a gap that is 0.16 eV wider."]}, "run_times": {"this_property": ["r²SCAN single point with electric field gradients (10 atoms, 392 k-points, spin-polarised): 23 s on 16 vCPUs (Intel Xeon).", "r²SCAN single point (10 atoms, 392 k-points, spin-polarised): 22 s on 16 vCPUs (Intel Xeon).", "Together these used 12 vCPU-minutes."]}}